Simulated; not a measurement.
{"material": "amorphous W₆₂Ta₂₇Ni₁₁", "family": "amorphous metals", "design": {"base": "W", "second": "Ni", "second_percent": 11, "third": "Ta", "third_percent": 27, "fourth": null, "fourth_percent": 0}, "nominal_atomic_percent": {"Ni": 11.0, "Ta": 27.0, "W": 62.0}, "method": "One cell of this glass, which learned potentials quenched from the melt and DFT then relaxed. One cell's values scatter about the glass's. So fast a quench leaves more disorder than a real glass has, and the composition may really crystallise or unmix. VASP then calculated the cells in r²SCAN at one k-point, without spin. A cell counts as relaxed if no force is over 0.15 eV/Å. For the moduli, our DFT code relaxed the atoms of this cell further, to a tolerance of 0.01 eV/Å, in r²SCAN at one k-point, at VASP's volume and with spin treated as in VASP. No atom moved by more than 0.05 Å. Our DFT code then relaxed the atoms again under each of six strains, at ±1%. A cell gives no moduli if an atom then moves by over 0.15 Å. One k-point is coarse for a metal, so a finer mesh could move the moduli either way. The moduli are Voigt's averages, an upper bound. Neighbours are counted within the mean of their solid-angle shells, and their means are over the atoms. The mean bond length averages each kind of bond's median. The formation energy is from the elements' crystals and molecules, whose runs had their own cutoff and k-meshes, with no correction.", "check_against_measurements": {"summary": "Against measurements on amorphous metals, this method's mean error, and its root-mean-square error in a change, were: density 3% high and 9% (31 cases); Young's modulus 9% low and 17% (58 cases, and 2 with no value). Over amorphous materials of all sorts, they were 1% high and 2% for 50 bond lengths, and 1% high and 13% for 53 coordination numbers. No formation energy or thermal conductivity was compared. Magnetisations were compared almost only for alloys rich in Fe, Co and Ni. The spins start parallel, so a dilute alloy can keep a moment here and really be no ferromagnet, as Co₄₅Y₅₅ did, with 0.12 T. Moduli for which DFT relaxed the atoms under strain, as here, weren't compared with measurements. In those that were, a learned potential proposed how the atoms shift, which relaxes them less fully, and so gives stiffer values. So this record's method is probably further below measured moduli, on average, than that comparison shows.", "properties": {"density": {"bar": "missed, with an error in a change of 9%, against a bar of 5.5% and 80% for predicting no change", "least_change_taken_as_resolved": "10%"}, "Young's modulus": {"bar": "unchecked", "least_change_taken_as_resolved": "22%"}}}, "atoms_in_the_cell": {"Ni": 11, "Ta": 28, "W": 64}, "density_g_per_cm3": 17.256, "youngs_modulus_gpa": 153.64, "mean_coordination": 12.893, "mean_bond_length_angstrom": 2.874, "formation_energy_ev_per_atom": 0.254, "bulk_modulus_gpa": 247.559, "shear_modulus_gpa": 55.006, "failures": [], "structure_from_the_learned_potential": {"cubic_cell_side_angstrom": 11.894, "positions_angstrom": {"Ni": [[7.943, 11.238, 4.557], [5.857, 3.098, 10.668], [7.228, 4.725, 0.118], [5.522, 5.288, 9.49], [7.767, 9.894, 10.971], [8.565, 3.881, 1.953], [6.112, 11.776, 6.243], [2.268, 0.804, 2.53], [1.114, 2.964, 1.98], [6.073, 8.598, 9.06], [9.285, 6.915, 10.521]], "Ta": [[9.208, 2.323, 7.998], [7.97, 4.391, 9.578], [6.43, 5.594, 2.65], [10.747, 4.828, 9.18], [8.054, 8.439, 3.711], [5.603, 10.221, 4.224], [0.029, 9.758, 0.776], [9.772, 11.741, 0.347], [4.121, 3.31, 2.965], [11.532, 3.121, 6.62], [11.301, 5.165, 2.055], [6.485, 4.194, 7.234], [4.56, 0.895, 10.587], [7.121, 10.845, 1.917], [5.26, 9.883, 11.535], [6.06, 1.065, 3.773], [6.106, 8.105, 1.578], [6.969, 0.369, 11.441], [1.171, 8.891, 10.057], [3.346, 4.121, 10.464], [9.293, 4.774, 6.472], [2.713, 8.03, 0.325], [3.794, 6.578, 2.669], [3.445, 0.072, 4.847], [1.911, 10.702, 7.461], [2.045, 1.264, 9.772], [6.866, 7.116, 10.874], [10.262, 3.162, 3.961]], "W": [[0.705, 0.913, 0.369], [7.248, 6.308, 5.497], [4.897, 2.321, 5.907], [9.893, 10.622, 2.984], [4.58, 0.212, 1.682], [0.127, 11.337, 10.13], [5.246, 7.04, 7.25], [7.147, 3.706, 4.233], [3.917, 9.499, 2.276], [10.162, 0.766, 5.151], [7.175, 9.124, 6.44], [2.857, 9.245, 4.886], [2.632, 11.077, 0.053], [6.684, 1.618, 8.519], [4.152, 2.936, 8.269], [2.072, 1.483, 6.834], [2.181, 7.983, 7.7], [9.205, 11.791, 9.591], [3.33, 5.46, 7.947], [10.333, 9.344, 10.585], [1.154, 2.142, 4.412], [10.956, 2.027, 10.136], [11.543, 6.967, 11.878], [8.434, 2.42, 11.346], [9.979, 9.948, 5.567], [1.359, 3.584, 8.641], [1.399, 6.171, 9.959], [0.575, 11.297, 5.144], [9.053, 8.945, 0.954], [4.749, 5.038, 5.081], [4.862, 5.123, 0.447], [10.697, 7.985, 3.121], [9.794, 7.441, 6.108], [11.534, 0.677, 2.772], [2.582, 6.657, 5.407], [3.959, 7.352, 9.855], [5.259, 7.699, 4.583], [8.558, 1.317, 2.632], [2.346, 3.966, 5.991], [6.259, 2.615, 1.363], [3.151, 2.324, 0.583], [9.109, 5.724, 3.796], [1.264, 7.499, 2.771], [11.237, 9.852, 7.895], [4.541, 9.66, 6.946], [9.871, 4.645, 11.649], [1.373, 10.17, 2.922], [8.723, 6.517, 1.332], [0.505, 5.782, 7.195], [11.009, 7.411, 8.646], [11.721, 5.596, 4.723], [0.4, 8.362, 5.543], [8.479, 11.553, 7.143], [8.661, 9.13, 8.582], [7.814, 1.861, 5.749], [10.584, 2.505, 1.152], [1.946, 4.729, 3.52], [3.557, 10.142, 9.555], [0.625, 3.757, 11.362], [6.356, 10.965, 8.879], [4.23, 0.333, 7.793], [7.86, 6.672, 8.226], [11.46, 0.551, 7.61], [2.182, 5.279, 0.883]]}}, "structure_relaxed_by_dft": {"cubic_cell_side_angstrom": 11.892, "positions_angstrom": {"Ni": [[7.934, 11.266, 4.55], [5.877, 3.038, 10.69], [7.323, 4.779, 0.086], [5.544, 5.183, 9.465], [7.719, 9.847, 10.986], [8.625, 3.91, 1.94], [6.108, 11.782, 6.189], [2.289, 0.814, 2.462], [1.14, 2.948, 1.991], [5.958, 8.562, 9.075], [9.292, 6.882, 10.535]], "Ta": [[9.264, 2.298, 7.992], [8.005, 4.344, 9.556], [6.426, 5.619, 2.641], [10.743, 4.796, 9.092], [8.02, 8.455, 3.732], [5.607, 10.231, 4.195], [11.887, 9.814, 0.776], [9.724, 11.739, 0.363], [4.112, 3.357, 2.916], [11.618, 3.162, 6.547], [11.325, 5.212, 2.047], [6.476, 4.174, 7.201], [4.534, 0.828, 10.561], [7.135, 10.886, 1.904], [5.196, 9.815, 11.503], [6.061, 1.085, 3.746], [6.13, 8.127, 1.522], [6.968, 0.347, 11.387], [1.114, 8.868, 10.062], [3.346, 4.066, 10.464], [9.307, 4.733, 6.408], [2.605, 8.19, 0.414], [3.785, 6.578, 2.669], [3.428, 0.093, 4.8], [1.906, 10.687, 7.443], [2.025, 1.259, 9.726], [6.829, 7.073, 10.802], [10.378, 3.197, 3.929]], "W": [[0.704, 0.908, 0.351], [7.248, 6.295, 5.505], [4.899, 2.339, 5.918], [9.882, 10.631, 3.001], [4.613, 0.208, 1.628], [0.101, 11.342, 10.106], [5.27, 7.008, 7.303], [7.129, 3.704, 4.193], [3.933, 9.531, 2.3], [10.17, 0.782, 5.179], [7.166, 9.142, 6.436], [2.812, 9.296, 4.856], [2.633, 11.093, 0.026], [6.68, 1.586, 8.53], [4.143, 2.895, 8.275], [2.065, 1.454, 6.855], [2.198, 7.946, 7.777], [9.183, 11.776, 9.604], [3.324, 5.482, 8.017], [10.286, 9.332, 10.592], [1.212, 2.063, 4.385], [10.928, 1.941, 10.2], [11.49, 7.097, 0.093], [8.456, 2.444, 11.387], [9.945, 9.946, 5.558], [1.337, 3.602, 8.638], [1.356, 6.157, 10.002], [0.537, 11.294, 5.155], [9.02, 8.986, 0.983], [4.779, 5.037, 5.054], [4.913, 5.075, 0.427], [10.688, 8.036, 3.15], [9.795, 7.442, 6.087], [11.526, 0.697, 2.747], [2.669, 6.74, 5.471], [3.841, 7.074, 10.205], [5.271, 7.704, 4.563], [8.588, 1.34, 2.678], [2.433, 3.965, 6.018], [6.32, 2.669, 1.376], [3.192, 2.297, 0.581], [9.118, 5.74, 3.765], [1.272, 7.469, 2.88], [11.19, 9.884, 7.922], [4.53, 9.625, 6.849], [9.998, 4.673, 11.588], [1.36, 10.16, 2.926], [8.752, 6.526, 1.304], [0.558, 5.836, 7.19], [10.924, 7.421, 8.593], [11.716, 5.708, 4.762], [0.358, 8.403, 5.56], [8.452, 11.533, 7.122], [8.585, 9.111, 8.618], [7.808, 1.872, 5.745], [10.596, 2.533, 1.143], [1.883, 4.716, 3.56], [3.557, 10.063, 9.501], [0.685, 3.726, 11.386], [6.311, 10.918, 8.859], [4.226, 0.299, 7.753], [7.842, 6.637, 8.215], [11.43, 0.564, 7.596], [2.228, 5.32, 0.875]]}}, "run_times": ["tight r²SCAN relaxation in our DFT code, 6 runs (97 to 103 atoms): 36 to 193 s each on 16 vCPUs (AMD EPYC, Intel Xeon).", "r²SCAN relaxations in our DFT code at a strain of each sign, 31 runs (97 to 103 atoms): 80 to 402 s each on 16 vCPUs (AMD EPYC, Intel Xeon)."]}